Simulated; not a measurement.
{"formula": "SnGe2Se6", "space_group": "C2/c", "property": "orbital make-up of the electronic states", "method": {"name": "r²SCAN+rVV10, with Löwdin's projections of the states", "program": "our DFT code", "known_error": "In our tests on 61 crystals, our DFT code and VASP agreed within 0.05 eV on a centre and 1 point on a share nine times in ten, but another choice of orbitals often changes a share by 10 to 60% of itself, and typically moves a centre by 0.1 eV, or by 0.3 for an early metal's d and 0.7 for a metal's p."}, "notes": ["Our DFT code projects the states on free atoms' orbitals, made orthogonal by Löwdin's method, and our own script averages over energy, so counts and shares are approximate.", "A shell's centre is the mean energy of the middle 80% of its filled states, over all its element's atoms, and its marks are the means around their 10% and 90% points. Its count includes its share of the bonds, so a formally empty shell has one too.", "Energies are from the valence-band top, and states are counted down to −17 eV. A shell may have gaps between its marks, so its centre is a mean and needn't be a level. Weight in a distant band can pull a mark far out, and the centre too.", "The shares of the highest filled and the lowest empty state are means over any states that are degenerate with them. Those within 0.3 eV can differ, since a flatter band nearby can outweigh that state.", "The rest of the states lies in shells that aren't named, such as most elements' outer s, or in no orbital, as between the atoms.", "These states are calculated without spin–orbit coupling, which would split Se 4p and Sn 5p.", "The remaining notes are on the crystal's structure and ground state.", "The gap in r²SCAN+rVV10 is typically 20 to 30% too narrow, by our tests."], "structure": {"cell": {"a": 13.414, "b": 13.425, "c": 6.184, "beta": 114.93}, "sites": [["Sn", "4e", 0, 0.1939, 0.25], ["Ge", "8f", 0.2062, 0.4188, 0.327], ["Se", "8f", 0.1072, 0.0795, 0.608], ["Se", "8f", 0.1263, 0.2763, 0.0908], ["Se", "8f", 0.1415, 0.4266, 0.6256]], "relaxed_in": "r²SCAN+rVV10", "starting_structure": "a calculated one from the Alexandria database"}, "values": {"filled_shells": {"Sn 5s": {"electrons_per_atom": 1.3, "centre_eV": -7.88, "lower_mark_eV": -13.4, "upper_mark_eV": -5.2}, "Sn 5p": {"electrons_per_atom": 2.0, "centre_eV": null, "lower_mark_eV": null, "upper_mark_eV": -1.7}, "Ge 4s": {"electrons_per_atom": 1.3, "centre_eV": -9.53, "lower_mark_eV": -14.2, "upper_mark_eV": -6.1}, "Ge 4p": {"electrons_per_atom": 2.3, "centre_eV": null, "lower_mark_eV": null, "upper_mark_eV": -2.1}, "Se 4p": {"electrons_per_atom": 4.4, "centre_eV": -2.21, "lower_mark_eV": -5.6, "upper_mark_eV": -0.4}}, "shares_within_0.3_eV_of_the_valence_band_top_percent": {"Se 4p": 96, "Ge 4p": 1, "the rest": 2}, "shares_within_0.3_eV_of_the_conduction_band_bottom_percent": {"Se 4p": 54, "Sn 5s": 21, "Ge 4p": 8, "Ge 4s": 7, "Sn 5p": 2, "the rest": 8}, "shares_of_the_highest_filled_state_percent": {"Se 4p": 98, "the rest": 2}, "shares_of_the_lowest_empty_state_percent": {"Se 4p": 57, "Sn 5s": 23, "Ge 4s": 9, "Ge 4p": 3, "the rest": 9}}, "ground_state": {"method": "r²SCAN+rVV10", "program": "our DFT code", "energy_above_hull_meV_per_atom": 59, "magnetic_order": "none"}, "notes_on_the_results": {"notes": ["Part of Sn 5p lies far down, among the s bands, which pull its lower mark down to −12.9 eV, and can pull its centre too, which comes out at −4.89 eV, so neither is given as a value.", "Part of Ge 4p lies far down, among the s bands, which pull its lower mark down to −12.9 eV, and can pull its centre too, which comes out at −5.43 eV, so neither is given as a value."]}, "run_times": {"this_property": ["Our DFT code, r²SCAN+rVV10 single point with density of states (18 atoms, 45 k-points, 360-point k-mesh for the density of states): 70 s on 16 vCPUs (AMD EPYC)."]}}